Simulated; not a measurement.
{"formula": "LaCo2Zn9", "space_group": "I4_1/amd", "property": "orbital make-up of the electronic states", "method": {"name": "r²SCAN, with Löwdin's projections of the states", "program": "our DFT code", "known_error": "In our tests on 61 crystals, our DFT code and VASP agreed within 0.05 eV on a centre and 1 point on a share nine times in ten, but another choice of orbitals often changes a share by 10 to 60% of itself, and typically moves a centre by 0.1 eV, or by 0.3 for an early metal's d and 0.7 for a metal's p."}, "notes": ["Our DFT code projects the states on free atoms' orbitals, made orthogonal by Löwdin's method, and our own script averages over energy, so counts and shares are approximate.", "A shell's centre is the mean energy of the middle 80% of its filled states, over all its element's atoms, and its marks are the means around their 10% and 90% points. Its count includes its share of the bonds, so a formally empty shell has one too.", "In our tests against measurement (in arXiv:1505.05245 and arXiv:2007.11150), r²SCAN put the d states of Zn and Cd 1.6 to 3.2 eV too high.", "Energies are from the Fermi level, and states are counted down to −12 eV, or −17 for La 5d and Zn 3d. A shell may have gaps between its marks, so its centre is a mean and needn't be a level. Weight in a distant band can pull a mark far out, and the centre too.", "Densities of states are of both spins, and are converged to about 5%, except beside narrow peaks and in dips. Those at the Fermi level are averaged over about 0.1 eV, so beside a steep edge they take in its tail.", "The rest of the states lies in shells that aren't named, such as most elements' outer s, or in no orbital, as between the atoms. Most metals' empty p shells aren't projected on, so their neighbours' counts and shares take in part of that weight.", "The d shell of La is wide enough to take in part of the neighbours' states, so its weight in the filled states and at the Fermi level can be too high.", "The f shell of La is empty in the free atom, so its count is mixed in from other states, and its weight in the filled states and at the Fermi level depends much on the projection.", "The remaining notes are on the crystal's structure and ground state.", "r²SCAN puts the magnetic metals Cr, Fe and Co too low in energy beside many of their compounds, so one that has been made can seem unstable, most of all where that element is among its competing phases.", "r²SCAN can give a metal moments that are too large, or that the real one lacks, and can choose the wrong order."], "values": {"filled_shells": {"La 5d": {"electrons_per_atom": 3.1, "centre_eV": -2.26, "lower_mark_eV": -6.6, "upper_mark_eV": -0.3}, "La 4f": {"electrons_per_atom": 0.2, "centre_eV": -1.49, "lower_mark_eV": -5.5, "upper_mark_eV": -0.2}, "Co 3d": {"electrons_per_atom": 8.0, "centre_eV": -1.96, "lower_mark_eV": -3.6, "upper_mark_eV": -0.6}, "Zn 3d": {"electrons_per_atom": 10.0, "centre_eV": -7.47, "lower_mark_eV": -8.1, "upper_mark_eV": -6.9}}, "states_at_the_fermi_level_per_eV_per_atom": 0.44, "mean_states_per_eV_per_atom_in_ranges_from_the_fermi_level": {"−1.5 to 0 eV": 0.63, "−0.3 to 0 eV": 0.49, "0 to 0.3 eV": 0.42, "0 to 1.5 eV": 0.37}, "shares_at_the_fermi_level_percent": {"Co 3d": 41, "La 5d": 16, "La 4f": 2, "Zn 3d": 2, "the rest": 39}, "states_at_the_fermi_level_per_eV_per_atom_of_its_element": {"La 5d": 0.87, "La 4f": 0.099, "Co 3d": 1.1, "Zn 3d": 0.01}}, "structure": {"origin_choice": 2, "cell": {"a": 10.426, "c": 6.72}, "sites": [["La", "4a", 0, 0.75, 0.125], ["Co", "8d", 0, 0, 0.5], ["Zn", "4b", 0, 0.25, 0.375], ["Zn", "32i", 0.1227, 0.0444, 0.1904]], "relaxed_in": "r²SCAN", "starting_structure": "a calculated one from the Alexandria database"}, "ground_state": {"method": "r²SCAN", "program": "our DFT code", "energy_above_hull_meV_per_atom": 42, "magnetic_order": "antiferromagnetic"}, "notes_on_the_results": {"notes": ["Within 1.5 eV of the Fermi level the density of states, per eV and atom and averaged over about 0.1 eV, is highest (0.93) at −1.10 eV. Within 1.5 eV of the Fermi level it is lowest (0.25) at +1.15 eV."]}, "run_times": {"this_property": ["Our DFT code, r²SCAN single point with density of states, 2 runs (24 atoms, 12×12×12 k-mesh for the density of states, spin-polarised): 19 min (7×7×7 k-mesh) and 38 min (10×10×10 k-mesh) on 16 vCPUs (Intel Xeon)."]}}